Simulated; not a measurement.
{"formula": "(C4N4S4Cl2)(PF6)", "space_group": "C2/c", "property": "band gap", "method": {"name": "HSE06, without phonons or spin–orbit coupling", "program": "dft", "known_error": ""}, "notes": ["Whether the gap is direct is judged in the zone of the magnetic cell, which is twice as large as the crystal's primitive cell and folds its bands.", "The remaining notes are on the crystal's structure and ground state.", "r²SCAN+rVV10 can choose the wrong magnetic order, or give one to a crystal that really has none."], "structure": {"cell": {"a": 11.245, "b": 12.61, "c": 10.41, "beta": 112.69}, "sites": [["C", "8f", 0.1534, 0.1022, 0.2589], ["C", "8f", 0.2178, 0.1401, 0.3983], ["P", "4e", 0, 0.6724, 0.25], ["N", "8f", 0.1469, 0.0005, 0.2348], ["N", "8f", 0.2208, 0.2416, 0.4326], ["S", "8f", 0.2122, 0.4591, 0.4822], ["S", "8f", 0.2201, 0.0743, 0.8673], ["Cl", "8f", 0.0843, 0.1873, 0.1238], ["F", "8f", 0.0583, 0.2376, 0.6808], ["F", "8f", 0.0578, 0.4186, 0.6812], ["F", "8f", 0.1332, 0.3271, 0.8876]], "relaxed_in": "r²SCAN+rVV10", "starting_structure": "a measured one from the Crystallography Open Database"}, "values": {"band_gap_eV": 0.96, "gap_type": "direct", "least_direct_gap_eV": 0.96}, "ground_state": {"method": "r²SCAN+rVV10", "program": "dft", "energy_above_hull_meV_per_atom": 178, "band_gap_eV": 0.4, "magnetic_order": "antiferromagnetic"}, "notes_on_the_results": {"notes": ["The remaining notes are on the crystal's structure and ground state.", "Its volume ends 6% smaller than in the measured structure from which it began. The calculation leaves out thermal and zero-point expansion.", "Each spin is spread over several atoms or lies between them. The spin density's absolute value adds up to 1.13 μB per formula unit, and the moments within atomic spheres, without their signs, to 0.36. The state that counts as parallel spins has a net moment of 1.00 μB per formula unit."]}, "run_times": {"this_property": ["HSE06 single point with band energies (84 atoms, 4 k-points, bands at 1 k-point, spin-polarised): 2.4 min on 32 vCPUs (Intel Xeon)."]}}